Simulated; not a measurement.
{"material": "Al₀.₇₅Ga₀.₂₅N/In₀.₃₁₂₅Al₀.₆₈₇₅N on GaN(0001)", "family": "junctions of wurtzite nitrides and oxides", "design": {"substrate": "GaN", "face": "0001", "first": "Al0.75Ga0.25N", "second": "In0.3125Al0.6875N"}, "junction": "Al₀.₇₅Ga₀.₂₅N/In₀.₃₁₂₅Al₀.₆₈₇₅N on GaN(0001)", "substrate": "GaN", "face": "0001", "method": "VASP 6.6.1, with our DFT code for larger cells. Each layer is strained to the substrate's lattice and relaxed in r²SCAN+rVV10. Its band edges are HSE06's, plus the shift that spin–orbit coupling gives the valence edge in r²SCAN. A superlattice of the two, relaxed in r²SCAN, lines them up. An alloy's conduction edge is the centre of its lowest unfolded valley. For the second layer, our DFT code then relaxed the small cell and several random ones of 256 atoms in r²SCAN+rVV10, under the same strain, and calculated their levels in HSE06. The random cells' mean edges take the place of the small cell's. They are lined up with that cell by the mean potential at their atoms. The two programs' energies are matched at the small cell's highest filled and lowest empty levels, and our DFT code's unfolded weights are scaled to match VASP's in the small cell. The superlattice, the spin–orbit shift and the structures that are shown are the small cell's.", "check_against_measurements": {"summary": "Against ten measured wurtzite junctions, all with GaN or ZnO as one side, changes in the barrier for holes were worse than predicting none. That comes from ScAlN on GaN, which missed a second-hand value (Jin et al., 2020, as quoted by Lonergan et al., 2026) by 0.79 eV. Our DFT code gives the same barrier within 0.01, and the cause is unchecked. Scandium was left out of these rules after that was seen. The other nine missed by 0.07 on average, where their measured barriers average only 0.11 and none is over 0.25, so they miss the bar too. Of four barriers for electrons, two came out at about half the measured value, and one at over twice it. Larger barriers are unchecked, and the gaps weren't scored.", "properties": {"barrier for electrons": {"bar": "missed, with only four measured junctions against the six needed, which were 0.18 eV off on barriers that average 0.33", "least_change_taken_as_resolved": "0.35 eV"}, "barrier for holes": {"bar": "missed, with an error in a change of 0.25 eV, or 0.09 without one junction with scandium, where predicting no change has 0.17 and the bar is half of that", "least_change_taken_as_resolved": "0.35 eV"}}, "failed": {"barrier for holes, counting one junction with scandium, which was then left out of the family": "an error in a change of 0.25 eV, against a bar of 0.09 and 0.17 for predicting no change"}}, "limits": "The atoms are at rest and the interfaces abrupt. Each layer is taken as coherent and uniform, whether or not it could be grown so. This method's gaps are mostly too small, by up to about 0.3 eV in cubic III–V compounds, 0.5 in cubic II–VI ones and 0.9 in ZnO, so it can close a narrow gap that is really open. On this polar face the layers' polarisation gives them fields. The barriers are the steps at the interfaces, without those. In the second layer, the small cell lines indium up in a chain, which tends to lift and split its top valence levels. That is why the edges are from larger cells. The splitting and the structures that are shown, the superlattice's too, have the chain, and aren't the random alloy's. The random cells' standard errors are only from the scatter between them, and their edges aren't known to have converged with their size. In the second layer, the highest level of some random cells is a tail state with little of Γ's weight, and their band itself lies lower. The alloy of the first layer has only its small cell. An alloy's small cell can split its top valence bands without any strain, which lifts its valence edge. The small cell also mixes the valleys, so the conduction edge can lie 0.3 eV or more above the cell's lowest level, and is then uncertain by about 0.1. The line-up is the mean over two cuts of the alloy's cell, of which the first is shown. The check against measurements was made without the larger cells, so it doesn't test that step.", "definition": "A barrier is the step in energy that a carrier meets in passing from the first layer into the second, as the mean of the superlattice's two interfaces. For electrons it is the second layer's conduction edge less the first's, and for holes the first layer's valence edge less the second's.", "barriers_eV": {"HSE06": {"electrons": -1.156, "holes": -0.187}, "HSE06 with spin–orbit coupling": {"electrons": -1.156, "holes": -0.184}}, "alignment_as_calculated": "of type I, with both carriers in the second layer, though its smaller barrier is near enough to zero for the method's error to change the type", "fields_along_0001_in_the_superlattices_layers_MV_per_cm": [5.0, -4.3], "first_layer": {"material": "Al0.75Ga0.25N", "cell": "one special quasirandom structure of 32 atoms", "unstrained_a_by_Vegards_law_A": 3.122, "mean_strain_in_plane_percent": 1.92, "strain_along_growth_axis_percent": -0.91, "mean_tensile_stress_in_plane_GPa": 8.8, "mean_bond_lengths_A": {"Al–N": 1.91, "Ga–N": 1.961}, "band_gap_eV": {"HSE06": 4.545, "HSE06 with spin–orbit coupling": 4.544}, "HSE06_valleys_above_conduction_edge_eV": {"Γ": [0.0], "U": [1.35, 1.35, 1.35], "K": [1.8], "M": [1.9, 1.92, 1.9]}, "r2SCAN_splitting_of_top_two_valence_bands_by_strain_and_the_cells_low_symmetry_eV": 0.31, "structure_before_relaxing": {"cell_A": [[6.364, 0.0, 0.0], [-3.182, 5.511, 0.0], [0.0, 0.0, 9.932]], "symbols": ["Al", "N", "Al", "N", "Al", "N", "Ga", "N", "Al", "N", "Ga", "N", "Al", "N", "Al", "N", "Al", "N", "Al", "N", "Al", "N", "Ga", "N", "Al", "N", "Al", "N", "Ga", "N", "Al", "N"], "positions_A": [[0.0, 1.837, 1.241], [0.0, 1.837, 3.104], [1.591, 0.919, 3.724], [1.591, 0.919, 0.621], [0.0, 1.837, 6.207], [0.0, 1.837, 8.07], [1.591, 0.919, 8.69], [1.591, 0.919, 5.587], [-1.591, 4.593, 1.241], [-1.591, 4.593, 3.104], [0.0, 3.674, 3.724], [0.0, 3.674, 0.621], [-1.591, 4.593, 6.207], [-1.591, 4.593, 8.07], [0.0, 3.674, 8.69], [0.0, 3.674, 5.587], [3.182, 1.837, 1.241], [3.182, 1.837, 3.104], [4.773, 0.919, 3.724], [4.773, 0.919, 0.621], [3.182, 1.837, 6.207], [3.182, 1.837, 8.07], [4.773, 0.919, 8.69], [4.773, 0.919, 5.587], [1.591, 4.593, 1.241], [1.591, 4.593, 3.104], [3.182, 3.674, 3.724], [3.182, 3.674, 0.621], [1.591, 4.593, 6.207], [1.591, 4.593, 8.07], [3.182, 3.674, 8.69], [3.182, 3.674, 5.587]]}, "structure_after_relaxing": {"cell_A": [[6.364, 0.0, 0.0], [-3.182, 5.511, 0.0], [0.0, 0.0, 9.955]], "symbols": ["Al", "N", "Al", "N", "Al", "N", "Ga", "N", "Al", "N", "Ga", "N", "Al", "N", "Al", "N", "Al", "N", "Al", "N", "Al", "N", "Ga", "N", "Al", "N", "Al", "N", "Ga", "N", "Al", "N"], "positions_A": [[0.001, 1.839, 1.231], [0.003, 1.797, 3.124], [1.591, 0.916, 3.706], [1.594, 0.921, 0.696], [0.0, 1.833, 6.184], [-0.001, 1.875, 8.082], [1.593, 0.921, 8.687], [1.591, 0.914, 5.62], [-1.593, 4.59, 1.22], [-1.627, 4.614, 3.115], [-0.002, 3.675, 3.7], [-0.003, 3.672, 0.652], [-1.596, 4.593, 6.197], [-1.594, 4.553, 8.104], [-0.006, 3.672, 8.695], [-0.035, 3.657, 5.651], [3.18, 1.842, 1.242], [3.179, 1.838, 3.145], [4.773, 0.919, 3.694], [4.77, 0.923, 0.706], [3.183, 1.839, 6.17], [3.182, 1.88, 8.071], [4.77, 0.928, 8.699], [4.774, 0.955, 5.598], [1.593, 4.588, 1.216], [1.626, 4.609, 3.118], [3.184, 3.674, 3.698], [3.185, 3.668, 0.65], [1.598, 4.593, 6.197], [1.593, 4.555, 8.16], [3.187, 3.671, 8.699], [3.219, 3.657, 5.595]]}}, "second_layer": {"material": "In0.3125Al0.6875N", "cell": "one special quasirandom structure of 32 atoms, and 12 random cells of 256 for its edges", "unstrained_a_by_Vegards_law_A": 3.24, "mean_strain_in_plane_percent": -1.79, "strain_along_growth_axis_percent": 1.56, "mean_tensile_stress_in_plane_GPa": -6.6, "mean_bond_lengths_A": {"Al–N": 1.904, "In–N": 2.098}, "band_gap_eV": {"HSE06": 3.202, "HSE06 with spin–orbit coupling": 3.204}, "standard_errors_of_the_random_cells_mean_eV": {"valence_edge": 0.03, "conduction_edge": 0.014, "gap": 0.041}, "small_cells_HSE06_valleys_above_its_own_conduction_edge_eV": {"Γ": [0.0], "U": [1.99, 1.97, 1.98], "K": [2.48], "M": [2.93, 2.83, 2.87]}, "small_cells_r2SCAN_splitting_of_top_two_valence_bands_by_strain_and_its_low_symmetry_eV": 0.048, "small_cells_own_highest_level_above_the_valence_edge_eV": 0.285, "structure_before_relaxing": {"cell_A": [[6.364, 0.0, 0.0], [-3.182, 5.511, 0.0], [0.0, 0.0, 10.517]], "symbols": ["In", "N", "Al", "N", "In", "N", "Al", "N", "In", "N", "Al", "N", "Al", "N", "Al", "N", "Al", "N", "In", "N", "Al", "N", "Al", "N", "In", "N", "Al", "N", "Al", "N", "Al", "N"], "positions_A": [[0.0, 1.837, 1.315], [0.0, 1.837, 3.287], [1.591, 0.919, 3.944], [1.591, 0.919, 0.657], [0.0, 1.837, 6.573], [0.0, 1.837, 8.545], [1.591, 0.919, 9.203], [1.591, 0.919, 5.916], [-1.591, 4.593, 1.315], [-1.591, 4.593, 3.287], [0.0, 3.674, 3.944], [0.0, 3.674, 0.657], [-1.591, 4.593, 6.573], [-1.591, 4.593, 8.545], [0.0, 3.674, 9.203], [0.0, 3.674, 5.916], [3.182, 1.837, 1.315], [3.182, 1.837, 3.287], [4.773, 0.919, 3.944], [4.773, 0.919, 0.657], [3.182, 1.837, 6.573], [3.182, 1.837, 8.545], [4.773, 0.919, 9.203], [4.773, 0.919, 5.916], [1.591, 4.593, 1.315], [1.591, 4.593, 3.287], [3.182, 3.674, 3.944], [3.182, 3.674, 0.657], [1.591, 4.593, 6.573], [1.591, 4.593, 8.545], [3.182, 3.674, 9.203], [3.182, 3.674, 5.916]]}, "structure_after_relaxing": {"cell_A": [[6.364, 0.0, 0.0], [-3.182, 5.511, 0.0], [0.0, 0.0, 10.566]], "symbols": ["In", "N", "Al", "N", "In", "N", "Al", "N", "In", "N", "Al", "N", "Al", "N", "Al", "N", "Al", "N", "In", "N", "Al", "N", "Al", "N", "In", "N", "Al", "N", "Al", "N", "Al", "N"], "positions_A": [[0.009, 1.85, 1.301], [0.125, 1.922, 3.47], [1.629, 0.939, 4.003], [1.72, 0.966, 0.509], [0.05, 1.833, 6.659], [-0.001, 1.821, 8.774], [1.614, 0.907, 9.206], [1.754, 0.856, 5.891], [-1.614, 4.586, 1.371], [-1.599, 4.587, 3.526], [0.012, 3.693, 4.078], [-0.025, 3.708, 0.419], [-1.575, 4.604, 6.581], [-1.602, 4.602, 8.51], [-0.013, 3.692, 9.158], [0.016, 3.816, 5.956], [3.161, 1.853, 1.224], [3.048, 1.931, 3.179], [4.719, 0.939, 4.03], [4.633, 0.986, 0.528], [3.177, 1.831, 6.654], [3.162, 1.834, 8.541], [4.733, 0.914, 9.197], [4.655, 0.846, 6.135], [1.605, 4.571, 1.31], [1.595, 4.445, 3.44], [3.168, 3.646, 4.045], [3.195, 3.531, 0.451], [1.594, 4.579, 6.652], [1.594, 4.582, 8.562], [3.185, 3.658, 9.139], [3.186, 3.655, 5.988]]}}, "superlattice_before_relaxing": {"cell_A": [[6.364, 0.0, 0.0], [-3.182, 5.511, 0.0], [0.0, 0.0, 30.781]], "symbols": ["Al", "N", "Al", "N", "Al", "N", "Ga", "N", "Al", "N", "Ga", "N", "Al", "N", "Al", "N", "Al", "N", "Al", "N", "Al", "N", "Ga", "N", "Al", "N", "Al", "N", "Ga", "N", "Al", "N", "Al", "N", "Al", "N", "Al", "N", "Ga", "N", "Al", "N", "Al", "N", "Al", "N", "Al", "N", "In", "N", "Al", "N", "In", "N", "Al", "N", "In", "N", "Al", "N", "Al", "N", "Al", "N", "Al", "N", "In", "N", "Al", "N", "Al", "N", "In", "N", "Al", "N", "Al", "N", "Al", "N", "In", "N", "Al", "N", "In", "N", "Al", "N", "Al", "N", "In", "N", "In", "N", "Al", "N"], "positions_A": [[0.001, 1.839, 1.231], [0.003, 1.797, 3.124], [1.591, 0.916, 3.706], [1.594, 0.921, 0.696], [0.0, 1.833, 6.184], [-0.001, 1.875, 8.082], [1.593, 0.921, 8.687], [1.591, 0.914, 5.62], [-1.593, 4.59, 1.22], [-1.627, 4.614, 3.115], [-0.002, 3.675, 3.7], [-0.003, 3.672, 0.652], [-1.596, 4.593, 6.197], [-1.594, 4.553, 8.104], [-0.006, 3.672, 8.695], [-0.035, 3.657, 5.651], [3.18, 1.842, 1.242], [3.179, 1.838, 3.145], [4.773, 0.919, 3.694], [4.77, 0.923, 0.706], [3.183, 1.839, 6.17], [3.182, 1.88, 8.071], [4.77, 0.928, 8.699], [4.774, 0.955, 5.598], [1.593, 4.588, 1.216], [1.626, 4.609, 3.118], [3.184, 3.674, 3.698], [3.185, 3.668, 0.65], [1.598, 4.593, 6.197], [1.593, 4.555, 8.16], [3.187, 3.671, 8.699], [3.219, 3.657, 5.595], [0.001, 1.839, 11.186], [0.003, 1.797, 13.079], [1.591, 0.916, 13.661], [1.594, 0.921, 10.651], [-1.593, 4.59, 11.175], [-1.627, 4.614, 13.07], [-0.002, 3.675, 13.655], [-0.003, 3.672, 10.607], [3.18, 1.842, 11.197], [3.179, 1.838, 13.1], [4.773, 0.919, 13.649], [4.77, 0.923, 10.661], [1.593, 4.588, 11.17], [1.626, 4.609, 13.072], [3.184, 3.674, 13.653], [3.185, 3.668, 10.605], [0.009, 1.85, 16.233], [0.125, 1.922, 18.402], [1.629, 0.939, 18.935], [1.72, 0.966, 15.441], [0.05, 1.833, 21.591], [-0.001, 1.821, 23.706], [1.614, 0.907, 24.139], [1.754, 0.856, 20.823], [-1.614, 4.586, 16.303], [-1.599, 4.587, 18.458], [0.012, 3.693, 19.01], [-0.025, 3.708, 15.351], [-1.575, 4.604, 21.513], [-1.602, 4.602, 23.442], [-0.013, 3.692, 24.09], [0.016, 3.816, 20.888], [3.161, 1.853, 16.156], [3.048, 1.931, 18.111], [4.719, 0.939, 18.962], [4.633, 0.986, 15.46], [3.177, 1.831, 21.586], [3.162, 1.834, 23.473], [4.733, 0.914, 24.129], [4.655, 0.846, 21.067], [1.605, 4.571, 16.242], [1.595, 4.445, 18.372], [3.168, 3.646, 18.978], [3.195, 3.531, 15.384], [1.594, 4.579, 21.584], [1.594, 4.582, 23.494], [3.185, 3.658, 24.072], [3.186, 3.655, 20.92], [0.009, 1.85, 26.799], [0.125, 1.922, 28.968], [1.629, 0.939, 29.501], [1.72, 0.966, 26.007], [-1.614, 4.586, 26.869], [-1.599, 4.587, 29.024], [0.012, 3.693, 29.576], [-0.025, 3.708, 25.917], [3.161, 1.853, 26.722], [3.048, 1.931, 28.677], [4.719, 0.939, 29.528], [4.633, 0.986, 26.026], [1.605, 4.571, 26.808], [1.595, 4.445, 28.938], [3.168, 3.646, 29.543], [3.195, 3.531, 25.949]]}, "superlattice_after_relaxing": {"cell_A": [[6.364, 0.0, 0.0], [-3.182, 5.511, 0.0], [0.0, 0.0, 30.781]], "symbols": ["Al", "N", "Al", "N", "Al", "N", "Ga", "N", "Al", "N", "Ga", "N", "Al", "N", "Al", "N", "Al", "N", "Al", "N", "Al", "N", "Ga", "N", "Al", "N", "Al", "N", "Ga", "N", "Al", "N", "Al", "N", "Al", "N", "Al", "N", "Ga", "N", "Al", "N", "Al", "N", "Al", "N", "Al", "N", "In", "N", "Al", "N", "In", "N", "Al", "N", "In", "N", "Al", "N", "Al", "N", "Al", "N", "Al", "N", "In", "N", "Al", "N", "Al", "N", "In", "N", "Al", "N", "Al", "N", "Al", "N", "In", "N", "Al", "N", "In", "N", "Al", "N", "Al", "N", "In", "N", "In", "N", "Al", "N"], "positions_A": [[0.025, 1.841, 1.242], [0.022, 1.799, 3.118], [1.594, 0.913, 3.715], [1.613, 0.938, 0.607], [0.002, 1.833, 6.169], [0.002, 1.878, 8.052], [1.594, 0.922, 8.666], [1.594, 0.911, 5.606], [-1.593, 4.601, 1.182], [-1.628, 4.621, 3.076], [-0.004, 3.678, 3.693], [0.007, 3.673, 0.655], [-1.592, 4.592, 6.191], [-1.59, 4.552, 8.08], [-0.004, 3.671, 8.681], [-0.035, 3.658, 5.628], [3.171, 1.844, 1.275], [3.171, 1.842, 3.152], [4.78, 0.919, 3.677], [4.77, 0.925, 0.821], [3.188, 1.839, 6.155], [3.184, 1.879, 8.041], [4.773, 0.927, 8.675], [4.779, 0.956, 5.571], [1.601, 4.576, 1.243], [1.634, 4.6, 3.121], [3.192, 3.677, 3.7], [3.181, 3.651, 0.617], [1.6, 4.594, 6.182], [1.593, 4.553, 8.128], [3.188, 3.67, 8.673], [3.227, 3.659, 5.579], [-0.002, 1.832, 11.161], [-0.004, 1.785, 13.044], [1.605, 0.922, 13.612], [1.591, 0.921, 10.61], [-1.599, 4.591, 11.143], [-1.638, 4.617, 13.024], [-0.007, 3.675, 13.583], [-0.002, 3.67, 10.58], [3.182, 1.841, 11.151], [3.181, 1.836, 13.025], [4.753, 0.929, 13.63], [4.772, 0.922, 10.615], [1.598, 4.592, 11.146], [1.633, 4.619, 13.036], [3.184, 3.656, 13.608], [3.183, 3.669, 10.561], [0.016, 1.83, 16.331], [0.123, 1.914, 18.489], [1.63, 0.93, 18.984], [1.713, 0.977, 15.49], [0.051, 1.831, 21.604], [-0.004, 1.82, 23.723], [1.613, 0.906, 24.136], [1.758, 0.852, 20.869], [-1.612, 4.595, 16.345], [-1.6, 4.584, 18.51], [0.009, 3.693, 19.054], [-0.017, 3.676, 15.471], [-1.577, 4.601, 21.536], [-1.606, 4.601, 23.461], [-0.016, 3.693, 24.087], [0.014, 3.817, 20.931], [3.16, 1.849, 16.208], [3.041, 1.924, 18.166], [4.709, 0.933, 19.004], [4.646, 0.995, 15.528], [3.178, 1.832, 21.611], [3.159, 1.837, 23.494], [4.729, 0.913, 24.125], [4.654, 0.844, 21.111], [1.608, 4.579, 16.3], [1.594, 4.441, 18.432], [3.167, 3.642, 19.014], [3.192, 3.529, 15.475], [1.595, 4.576, 21.605], [1.594, 4.581, 23.515], [3.183, 3.659, 24.08], [3.186, 3.652, 20.956], [0.004, 1.849, 26.748], [0.12, 1.927, 28.904], [1.604, 0.96, 29.476], [1.723, 0.964, 26.002], [-1.613, 4.593, 26.863], [-1.596, 4.6, 29.025], [0.007, 3.673, 29.545], [-0.03, 3.718, 25.912], [3.156, 1.854, 26.71], [3.038, 1.932, 28.664], [4.727, 0.958, 29.482], [4.622, 0.985, 26.022], [1.598, 4.574, 26.794], [1.582, 4.455, 28.931], [3.163, 3.651, 29.492], [3.194, 3.535, 25.961]]}, "run_times": ["r²SCAN+rVV10 relaxation of the 32-atom cell in our DFT code (32 atoms): 37 s on 16 vCPUs (Intel Xeon).", "HSE06 levels of the 32-atom cell in our DFT code (32 atoms): 17 s on 16 vCPUs (AMD EPYC).", "r²SCAN+rVV10 relaxation of a random cell of 256 atoms in our DFT code, 12 runs (256 atoms): 102 to 631 s each on 32 vCPUs (AMD EPYC, Intel Xeon).", "HSE06 levels of a random cell of 256 atoms in our DFT code, 6 runs (256 atoms): 110 to 306 s each on 32 vCPUs (AMD EPYC, Intel Xeon).", "HSE06 levels of a random cell of 256 atoms in our DFT code, 6 runs (256 atoms): 15 to 17 s each on one H100."]}